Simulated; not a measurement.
{"formula": "AmSe2At2", "space_group": "P-1", "property": "magnetic ground state among collinear orders", "method": {"name": "r²SCAN+rVV10", "program": "dft", "known_error": "On compounds of Ce, Yb and the actinides in our tests, it told rightly whether a magnet has a net moment or is an antiferromagnet in 29 of 41, and gave moments to 30 of 43 that have no magnetic order."}, "notes": ["The moments are spins alone, and a site's is that within a sphere whose radius is about 0.4 of its atom's shortest bond.", "A label such as Se1 counts that element's sites, in the structure's order.", "The values with spin–orbit coupling rest on a further run, with no atom moved and the spins started along c. All the others leave it out.", "Nearly all the compounds of Am and At from which the hull is built are copies of like elements' compounds, so a missing competing phase is likelier than usual.", "Spin–orbit coupling, left out unless a result names it, is strong in At. In our r²SCAN tests it raised four astatides' formation energies by 0.2 eV per At atom, lowered KAtF₄'s by as much, and narrowed the astatides' gaps by up to 0.9 eV.", "A partly filled 5f shell has several states in r²SCAN, and a calculation can end in one that is up to 0.1 eV per atom above the lowest, with another gap and another ranking of the magnetic orders. In our tests, r²SCAN's volumes for metals with moments on americium ran from 4 to 15% too large. In our tests against measurement, r²SCAN bound trivalent americium too weakly, by about 0.8 eV for each Am atom, and tetravalent by 0.4. So it can make americium divalent where it really isn't.", "The moments on americium are the spins alone, without the orbital moment. In trivalent americium, the usual kind, the orbital moment cancels the spin, so americium may really have no moment.", "DFT can miss strong correlation in the 5f bands of americium, so the real states at the Fermi level may be quite different.", "r²SCAN+rVV10 can give a metal moments that are too large, or that the real one lacks, and can choose the wrong order."], "caution": "Some of these results are doubtful; see the notes after them.", "structure": {"cell": {"a": 7.705, "b": 7.724, "c": 8.126, "alpha": 85.82, "beta": 63.34, "gamma": 58.62}, "sites": [["Am", "2i", 0.1484, 0.1451, -0.0017], ["Se", "2i", 0.1402, 0.9712, 0.6861], ["Se", "2i", 0.2148, 0.746, 0.105], ["At", "2i", 0.3149, 0.4193, 0.7291], ["At", "2i", 0.3167, 0.2171, 0.2761]], "relaxed_in": "r²SCAN+rVV10", "starting_structure": "a guess, made by putting other elements into another crystal's structure, with its cell estimated from like compounds, by learned potentials and a fit to DFT's volumes"}, "values": {"magnetic_order": "antiferromagnetic", "kind_of_order_is_decided_in_this_method": true, "net_moment_μB_per_formula_unit": 0.0, "site_moments_μB": {"Am": [6.01, -6.01], "Se1": [0.18, -0.18], "Se2": [0.19, -0.19], "At1": [0.15, -0.15], "At2": [0.14, -0.14]}, "with_spin_orbit": {"sizes_of_spin_moments_μB": {"Am": 5.82, "Se": 0.14, "At": 0.12}}, "without_it_on_the_same_k_points": {"sizes_of_spin_moments_μB": {"Am": 6.01, "Se": 0.19, "At": 0.15}}, "list_of_orders": [{"order": "the ground state's order (spins opposed in none of the Am–Am pairs at 3.96 Å, none at 4.68 Å, none at 4.71 Å and all at 7.10 Å)", "energy_meV_per_magnetic_atom": -4.5}, {"order": "parallel spins", "energy_meV_per_magnetic_atom": 0}, {"order": "spins opposed in none of the Am–Am pairs at 3.96 Å, none at 4.68 Å, all at 4.71 Å and all at 7.10 Å", "energy_meV_per_magnetic_atom": 7.6}, {"order": "spins opposed in none of the Am–Am pairs at 3.96 Å, all at 4.68 Å, none at 4.71 Å and all at 7.10 Å", "energy_meV_per_magnetic_atom": 11.5}, {"order": "spins opposed in all of the Am–Am pairs at 3.96 Å, none at 4.68 Å, none at 4.71 Å and all at 7.10 Å", "energy_meV_per_magnetic_atom": 13.9}]}, "ground_state": {"method": "r²SCAN+rVV10", "program": "dft", "energy_above_hull_meV_per_atom": 106}, "notes_on_the_results": {"notes": ["By their coarse meshes of k-points, the list's energies can be several meV off.", "Spins are parallel out to 4.71 Å, and opposed in all of the Am–Am pairs at 7.11 Å and in none at 7.55 Å. The spins form alternating (001) layers, 7.1 Å apart.", "This is the lowest state found from 17 collinear starts. The list's distances and energies, per Am, are from rougher runs with fewer k-points, on the structure relaxed from parallel spins. With the two compared states relaxed and with the full k-points, this state lies 5.1 meV per Am below parallel spins. The list leaves out further states, from +14.1 up.", "Spin–orbit coupling takes the ground state's density of states at the Fermi level from 0.52 to 0.69 per eV per atom. So large a change may come from a sharp peak, and is then unreliable."]}}